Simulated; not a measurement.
{"formula": "WNi2Rh3", "space_group": "Cmmm", "property": "relaxed structure and formation energy", "method": {"name": "r²SCAN", "program": "dft", "known_error": "On magnetic metals in our tests, it missed measured formation enthalpies by 0.08 eV per atom and volumes by 2% on average. Its competing phases and elements may have used any of our builds. Put on one zero, their energies agreed within 0.13 meV per atom in nine of ten, but about one magnetic run in fifty ended in another state."}, "notes": ["A learned potential took the relaxation's first steps, and DFT finished it. No distortion of lower symmetry was looked for, except any that an order of spins or orbitals brings, so the crystal may be unstable against one.", "The values with spin–orbit coupling rest on a further run, with no atom moved and the spins started along c. All the others leave it out.", "The hull is built from a list of measured and predicted phases of these elements, in the same method. Most of those were relaxed by a learned potential and then loosely by DFT, which in a few left the potential's cell as it was.", "In our tests the cohesive energies of 22 transition metals missed by 0.4 eV per atom on average, and a compound carries its elements' errors in proportion.", "The states at the Fermi level are averaged over about 0.1 eV.", "A label such as Rh1 counts that element's sites, in the structure's order.", "The formation energy is relative to bcc W, ferromagnetic fcc Ni and fcc Rh.", "Our list of phases has no other structure of this formula, so none was compared.", "r²SCAN can give a metal moments that are too large, or that the real one lacks, and can choose the wrong order."], "structure": {"cell": {"a": 3.819, "b": 11.247, "c": 3.647}, "sites": [["W", "2a", 0, 0, 0], ["Ni", "4i", 0, 0.3382, 0], ["Rh", "2c", 0.5, 0, 0.5], ["Rh", "4j", 0, 0.168, 0.5]], "relaxed_in": "r²SCAN", "before_relaxation": {"source": "a calculated one from the Alexandria database", "space_group": "Cmmm", "cell": {"a": 3.854, "b": 11.375, "c": 3.69}, "sites": [["W", "2a", 0, 0, 0], ["Ni", "4i", 0, 0.3388, 0], ["Rh", "2c", 0.5, 0, 0.5], ["Rh", "4j", 0, 0.1677, 0.5]]}}, "values": {"formation_energy_eV_per_atom": -0.118, "energy_above_hull_meV_per_atom": 68, "cohesive_energy_eV_per_atom": 5.72, "band_gap_eV": 0.0, "states_at_fermi_level_per_eV_per_atom": 0.78, "unenhanced_sommerfeld_coefficient_mJ_per_K2_per_mol_of_atoms": 1.83, "density_g_per_cm3": 12.93, "volume_Å3_per_atom": 13.05, "magnetic_order": "ferromagnetic", "kind_of_order_is_decided_in_this_method": true, "net_moment_μB_per_formula_unit": 1.72, "formation_energy_with_spin_orbit_eV_per_atom": -0.113, "band_gap_with_spin_orbit_eV": 0.0, "states_at_fermi_level_with_spin_orbit_per_eV_per_atom": 0.77, "dimensions_of_bonding": 3, "is_polar": false, "nearest_neighbours_Å": {"Ni–Rh": 2.58, "W–Rh": 2.63}, "neighbours": {"W": "8 Rh (4 at 2.63 and 4 at 2.64 Å) and 4 Ni at 2.64 Å [cuboctahedron]", "Ni": "8 Rh (2 at 2.58 and 6 at 2.64 Å), 2 W at 2.64 Å and 2 Ni at 2.75 Å [cuboctahedron]", "Rh1": "4 Ni at 2.58 Å, 4 W at 2.64 Å and 4 Rh at 2.69 Å [cuboctahedron]", "Rh2": "2 W at 2.63 Å, 6 Ni at 2.64 Å and 4 Rh (2 at 2.65 and 2 at 2.69 Å) [cuboctahedron]"}, "shortest_distances_of_other_pairs_Å": {"W–W": 3.65}, "lowest_mixture_of_other_formulas": [{"formula": "WRh3", "space_group": "P6_3/mmc", "share_of_atoms": 0.667, "formation_energy_eV_per_atom": -0.28, "structure_is_from": "the Materials Project"}, {"formula": "Ni", "share_of_atoms": 0.333}], "energy_above_that_mixture_meV_per_atom": 68}, "run_times": {"relaxation_and_ground_state": ["The learned potential PET-OMat, first guess at the structure, which DFT may not use (6 atoms): 9 s on 4 vCPUs (AMD EPYC).", "r²SCAN single point, 11 runs (6 atoms): from 7 s (560 k-points, light settings) to 34 s (560 k-points, spin-polarised, light settings) on 4 vCPUs, summing to 3.9 min.", "r²SCAN single point, 15 runs (12 atoms, spin-polarised): from 9 s (280 k-points, light settings) to 38 s (300 k-points, light settings) on 16 vCPUs, summing to 3.8 min.", "r²SCAN relaxation, 2 runs (spin-polarised, 5 steps): 7 s (6 atoms, 480 k-points) and 14 s (12 atoms, 270 k-points) on 16 vCPUs (AMD EPYC).", "r²SCAN single point, 5 runs (12 atoms, spin-polarised, light settings): from 20 s (300 k-points) to 72 s (288 k-points) on 16 vCPUs, summing to 4.7 min.", "r²SCAN single point with band energies (6 atoms, 1,080 k-points, bands at 415 k-points, spin-polarised): 17 s on 16 vCPUs (Intel Xeon).", "r²SCAN single point with density of states (6 atoms, 256 k-points, 2,048-point k-mesh for the density of states, spin-polarised): 19 s on 16 vCPUs (Intel Xeon).", "r²SCAN+SOC single point with density of states (6 atoms, 256 k-points, 2,048-point k-mesh for the density of states): 20 s on 16 vCPUs (AMD EPYC).", "Together these used 2.9 vCPU-hours."]}}